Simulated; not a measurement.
{"property": "hyperfine couplings of a paramagnetic defect, as ESR and ENDOR would see them", "host": "rutile SnO₂", "formula": "SnO2", "defect": "Ca on a site of Sn", "symbol": "Ca_Sn", "charge": 0, "spin_S": "1", "method": "Every coupling is calculated by DFT, and not measured, in the plane-wave PAW program VASP 6.6.1 (a patched build), with the tensors as in Szász, Hornos, Marsman and Gali (Phys. Rev. B 88, 075202). Each is under its method's name: the screened hybrid HSE06; DD-PBE0, an unscreened hybrid with a share of 1/ε∞ = 0.243 of exact exchange (with ε∞ from r²SCAN in our DFT code); the meta-GGA r²SCAN; or the GGA PBEsol. With less exact exchange a trapped carrier tends to spread further. The cell has 120 sites, on r²SCAN's lattice from our DFT code, with the Γ point alone, a cutoff of 400 eV and the PAW files Ca_sv_GW, O and Sn_d_GW. The starting structure and the spin came from an earlier search over sites, shapes and spins, in r²SCAN and HSE06 in our DFT code. HSE06 relaxed it at that spin, aiming at forces under 0.05 eV/Å. Each method was then made self-consistent at that one structure and spin, from HSE06's orbitals. The contact term includes VASP's perturbative term for the core's polarisation at O, which VASP finds with a GGA's potential in every method. It leaves out the frozen core's polarisation at Ca and Sn. No zero-field splitting is given, since this method can't give one for spins on heavier atoms or on separate anions. The calculation is scalar-relativistic, with no spin–orbit coupling, and so has no g shift and no orbital term. It has no vibrations either. Nuclear spins, moments and abundances are from EasySpin's table, after Stone (IAEA INDC(NDS)-0658 and 0650).", "lab_check": "For nuclei other than transition-metal guests' own, the method passed its check against 73 measured couplings of 45 centres: HSE06's median error in a coupling's size was 7%, with 65 within 30%. DD-PBE0's was 7%, r²SCAN's 10% and PBEsol's 19%. HSE06's median error in 16 measured quadrupole couplings' sizes was 8%, and 58 of 71 centres had the point group of their source's model. Signs weren't checked, and many of the measured values were read from abstracts or from others' tables. Another 8 measured centres have no finished calculation.", "known_error": "In tests in HSE06 on a few centres, the largest coupling of the atom with the most spin changed by up to 7% in a cell twice as large (5 centres, in SiC, AlN, Si₃N₄ and HfO₂), by up to 3% with a higher cutoff and finer grids (9 centres), and by under 1% when relaxed further (10). In the first two of those tests, weaker couplings changed by up to 11% and 6%. All of those were at the Γ point. For five more centres in smaller cells of InGaZnO₄, In₂O₃ and ZnO, three of them at a mean-value point, the higher cutoff and finer grids changed none by over 4%. In narrower gaps the spin reaches further, and the errors are larger: for Se⁺ in Si, in PBEsol, 512 sites on a mesh changed the nearest Si's coupling by about 20%, and a weaker one by over a factor of two. Each PAW file was tested on a few small radicals or free ions, against all-electron X2C in PySCF in the same functional, with the coupling's operator by our own code. Each isotope below has VASP's error in a for the worst test with s-like spin, and for the worst with pure p or d spin, whose a comes from polarisation alone, where there was such a test. Those errors are percentages of the all-electron HSE06 value, and a positive one lies on the side away from zero. With p or d spin, much of r²SCAN's and PBEsol's difference from HSE06 in a is this error in the core's treatment, so b and the atoms' spins compare the functionals more fairly. The field gradients weren't tested in that way. Quadrupole couplings of B, Zn, Ga, Ge and In may be somewhat off. Searching 61 defects again, with three times the random moves, found a lower state at 7 of their 183 stable charges (4%).", "definitions": "Couplings are for H = S·A·I, with the state's whole spin S, and include the sign of the isotope's magnetic moment. The isotropic part a is the contact term. The axial part b is half of the dipolar principal value of largest size, so an axial tensor has a + 2b along its axis and a − b across it. At g = 2, 28.0 MHz splits a line by 1 mT. Vzz is the electric field gradient's principal value of largest size, and η is |Vxx − Vyy|/|Vzz|. In the methods other than HSE06, b and Vzz are from the principal values whose axes lie nearest to HSE06's. An atom's spin is the net spin, in electrons, of all the space that is nearer to it than to any other atom, so a vacancy's is shared among its neighbours. The parts by angular momentum are those within its PAW sphere, which misses much of a diffuse orbital and can take in some of a neighbour's. Places are in Å from the defect's middle. They and the axes are in the Cartesian frame of the primitive cell below. A small v is a vacancy.", "structure_in_HSE06": {"in_words": "One Ca lies on a 6-fold site of Sn, with 6 O at 2.17 to 2.38 Å.", "atoms_as_element_x_y_z_spin": ["Ca 0.00 0.00 0.00 -0.01", "O 0.85 -0.84 -1.81 0.00", "O 0.85 -0.84 1.81 0.00", "O -1.74 -1.35 0.00 0.02", "O 1.33 1.76 0.00 0.02", "O -1.14 1.14 -1.75 0.91", "O -1.14 1.14 1.75 0.91"]}, "spin_on_all_atoms_by_element": {"HSE06": {"Ca": -0.01, "O": 2.04, "Sn": -0.03}, "DD-PBE0": {"Ca": -0.01, "O": 2.04, "Sn": -0.03}, "r²SCAN": {"Ca": -0.01, "O": 2.05, "Sn": -0.04}, "PBEsol": {"Ca": -0.01, "O": 2.05, "Sn": -0.05}}, "isotopes": {"⁴³Ca": {"I": "7/2", "γ/2π_MHz/T": -2.869, "Q_barn": -0.0408, "natural_abundance_percent": 0.135, "tests_on_radicals": {"with s-like spin": {"all_electron_a_in_HSE06_MHz": -299, "VASP's_error_percent": {"HSE06": 2, "r²SCAN": 3, "PBEsol": 3}}, "VASP's_error_in_b_in_HSE06_percent": -3}}, "¹⁷O": {"I": "5/2", "γ/2π_MHz/T": -5.774, "Q_barn": -0.0256, "natural_abundance_percent": 0.038, "tests_on_radicals": {"with s-like spin": {"all_electron_a_in_HSE06_MHz": -275, "VASP's_error_percent": {"HSE06": 3, "r²SCAN": 15, "PBEsol": 6}}, "with pure p spin": {"all_electron_a_in_HSE06_MHz": -58.8, "VASP's_error_percent": {"HSE06": 5, "r²SCAN": 69, "PBEsol": 19}}, "VASP's_error_in_b_in_HSE06_percent": 2}}, "¹¹⁹Sn": {"I": "1/2", "γ/2π_MHz/T": -15.966, "natural_abundance_percent": 8.59, "tests_on_radicals": {"with s-like spin": {"all_electron_a_in_HSE06_MHz": -4108, "VASP's_error_percent": {"HSE06": -2, "r²SCAN": -3, "PBEsol": 4}}, "with pure p spin": {"all_electron_a_in_HSE06_MHz": -1134, "VASP's_error_percent": {"HSE06": -9, "r²SCAN": -22, "PBEsol": 8}}, "VASP's_error_in_b_in_HSE06_percent": 0}}}, "about_the_shells": "No symmetry was imposed on the runs. The approximate point group has those of the crystal's operations that keep the nearby atoms within 0.07 Å (0.2 Å in a flexible network, if its bonds match), and the main spins and their couplings within 15%, in HSE06 or on a mesh if one was run. Spins and tensors are averaged over it, since the supercell and its k-point often have less symmetry than the defect. Where they split like nuclei by more than that, the group found is too low. A shell is the nuclei of one element that lie about as far from the defect's middle and whose principal values match within about 5% of the largest, by symmetry or by chance. Its values are their mean, and its place, neighbours and axis are those of one of them. Only the defect's own atoms, those with the most spin and the most strongly coupled are given, and none that lies nearly as close to the defect's image in the next cell. The values are for one frozen structure, whose spin can be gathered on fewer atoms than ESR finds. A real centre that hops or tunnels between like distortions shows their average, and one on another of the host's sites may differ.", "approximate_point_group": "C2v", "shells": [{"nucleus": "⁴³Ca", "count": 1, "role": "the defect's own", "place_Å": "0.00 0.00 0.00", "from_the_nearest_atom_with_the_most_spin_Å": 2.38, "neighbours": "6 O at 2.17 to 2.38 Å", "spin_on_each_atom": {"HSE06": -0.007, "DD-PBE0": -0.007, "r²SCAN": -0.009, "PBEsol": -0.007}, "spin_in_its_sphere_in_HSE06": {"s": -0.002, "p": -0.001, "d": -0.005}, "isotropic_a_MHz": {"HSE06": 2.35, "DD-PBE0": 2.31, "r²SCAN": 2.59, "PBEsol": 1.68}, "axial_b_MHz": {"HSE06": 0.08, "DD-PBE0": 0.08, "r²SCAN": 0.05, "PBEsol": 0.05}, "principal_values_in_HSE06_MHz": [2.51, 2.31, 2.22], "axis_of_b_in_HSE06": "0.71 0.71 0.00", "quadrupole_coupling_eQVzz/h_MHz": {"HSE06": -4.26, "DD-PBE0": -4.26, "r²SCAN": -4.16, "PBEsol": -3.72}, "η_in_HSE06": 0.31}, {"nucleus": "¹⁷O", "count": 2, "role": "the one with the most spin in HSE06", "place_Å": "-1.14 1.14 -1.75", "neighbours": "2 Sn at 2.13 to 2.14 Å and 1 Ca at 2.38 Å", "spin_on_each_atom": {"HSE06": 0.906, "DD-PBE0": 0.904, "r²SCAN": 0.783, "PBEsol": 0.564}, "spin_in_its_sphere_in_HSE06": {"s": 0.013, "p": 0.714}, "isotropic_a_MHz": {"HSE06": -24.8, "DD-PBE0": -24.6, "r²SCAN": -46.1, "PBEsol": -9.99}, "core's_part_of_a_in_HSE06_MHz": 56.3, "axial_b_MHz": {"HSE06": -65.9, "DD-PBE0": -65.9, "r²SCAN": -57.9, "PBEsol": -40.3}, "principal_values_in_HSE06_MHz": [-157, 42.0, 40.2], "axis_of_b_in_HSE06": "0.71 0.71 0.00", "quadrupole_coupling_eQVzz/h_MHz": {"HSE06": -14.3, "DD-PBE0": -14.3, "r²SCAN": -11.8, "PBEsol": -6.48}, "η_in_HSE06": 0.53}, {"nucleus": "¹¹⁹Sn", "count": 2, "place_Å": "-2.64 2.64 -1.60", "from_the_nearest_atom_with_the_most_spin_Å": 2.13, "neighbours": "6 O at 2.00 to 2.13 Å", "spin_on_each_atom": {"HSE06": -0.006, "DD-PBE0": -0.006, "r²SCAN": -0.007, "PBEsol": -0.006}, "spin_in_its_sphere_in_HSE06": {"s": -0.004, "p": -0.007, "d": -0.002, "f": 0.001}, "isotropic_a_MHz": {"HSE06": 74.1, "DD-PBE0": 73.7, "r²SCAN": 80.4, "PBEsol": 88.8}, "axial_b_MHz": {"HSE06": 2.6, "DD-PBE0": 2.57, "r²SCAN": 2.47, "PBEsol": 1.73}, "principal_values_in_HSE06_MHz": [79.4, 72.6, 70.5], "axis_of_b_in_HSE06": "-0.70 0.70 0.11"}, {"nucleus": "¹¹⁹Sn", "count": 2, "place_Å": "-0.07 0.08 3.28", "from_the_nearest_atom_with_the_most_spin_Å": 2.14, "neighbours": "6 O at 1.96 to 2.14 Å", "spin_on_each_atom": {"HSE06": -0.006, "DD-PBE0": -0.006, "r²SCAN": -0.007, "PBEsol": -0.007}, "spin_in_its_sphere_in_HSE06": {"s": -0.003, "p": -0.007, "d": -0.003, "f": 0.001}, "isotropic_a_MHz": {"HSE06": 57.4, "DD-PBE0": 57.3, "r²SCAN": 62.7, "PBEsol": 84.2}, "axial_b_MHz": {"HSE06": 2.85, "DD-PBE0": 2.82, "r²SCAN": 2.75, "PBEsol": 2.0}, "principal_values_in_HSE06_MHz": [63.1, 56.2, 52.8], "axis_of_b_in_HSE06": "0.57 -0.57 0.59"}, {"nucleus": "¹¹⁹Sn", "count": 4, "place_Å": "2.19 2.58 -4.79", "from_the_nearest_atom_with_the_most_spin_Å": 4.73, "neighbours": "6 O at 2.04 to 2.07 Å", "spin_on_each_atom": {"HSE06": 0.0, "DD-PBE0": 0.0, "r²SCAN": 0.0, "PBEsol": -0.001}, "spin_in_its_sphere_in_HSE06": {"d": 0.001}, "isotropic_a_MHz": {"HSE06": 7.99, "DD-PBE0": 7.98, "r²SCAN": 14.7, "PBEsol": 17.2}, "axial_b_MHz": {"HSE06": -0.5, "DD-PBE0": -0.51, "r²SCAN": -0.35, "PBEsol": -0.11}, "principal_values_in_HSE06_MHz": [8.54, 8.45, 6.99], "axis_of_b_in_HSE06": "-0.53 -0.47 0.70"}, {"nucleus": "¹¹⁹Sn", "count": 4, "place_Å": "2.23 2.58 -1.58", "from_the_nearest_atom_with_the_most_spin_Å": 3.67, "neighbours": "6 O at 2.00 to 2.09 Å", "spin_on_each_atom": {"HSE06": 0.0, "DD-PBE0": 0.0, "r²SCAN": -0.001, "PBEsol": -0.001}, "isotropic_a_MHz": {"HSE06": 7.73, "DD-PBE0": 7.66, "r²SCAN": 17.0, "PBEsol": 19.5}, "axial_b_MHz": {"HSE06": -0.53, "DD-PBE0": -0.53, "r²SCAN": -0.53, "PBEsol": -0.4}, "principal_values_in_HSE06_MHz": [8.45, 8.06, 6.67], "axis_of_b_in_HSE06": "0.77 0.42 -0.48"}, {"nucleus": "¹¹⁹Sn", "count": 2, "place_Å": "2.24 -2.24 1.63", "from_the_nearest_atom_with_the_most_spin_Å": 4.78, "neighbours": "6 O at 1.99 to 2.08 Å", "spin_on_each_atom": {"HSE06": 0.0, "DD-PBE0": 0.0, "r²SCAN": -0.001, "PBEsol": -0.001}, "isotropic_a_MHz": {"HSE06": 6.24, "DD-PBE0": 6.32, "r²SCAN": 11.4, "PBEsol": 18.2}, "axial_b_MHz": {"HSE06": 0.1, "DD-PBE0": 0.1, "r²SCAN": 0.14, "PBEsol": 0.17}, "principal_values_in_HSE06_MHz": [6.44, 6.21, 6.07], "axis_of_b_in_HSE06": "-0.67 0.67 0.32"}, {"nucleus": "¹¹⁹Sn", "count": 2, "place_Å": "-2.54 2.53 4.79", "from_the_nearest_atom_with_the_most_spin_Å": 3.63, "neighbours": "6 O at 2.06 to 2.07 Å", "spin_on_each_atom": {"HSE06": 0.0, "DD-PBE0": 0.0, "r²SCAN": -0.001, "PBEsol": -0.001}, "isotropic_a_MHz": {"HSE06": 5.94, "DD-PBE0": 6.06, "r²SCAN": 11.0, "PBEsol": 15.8}, "axial_b_MHz": {"HSE06": -0.25, "DD-PBE0": -0.25, "r²SCAN": -0.23, "PBEsol": -0.2}, "principal_values_in_HSE06_MHz": [6.29, 6.1, 5.44], "axis_of_b_in_HSE06": "-0.40 0.40 0.82"}], "agreement_between_methods": {"about": "Each is against HSE06. The overlap is 1 − Σ|s − s′|/Σ(|s| + |s′|) over all atoms, and is 1 where their spins are the same. The counts and the mean are over the shells above that have a principal value of 5 MHz or more in HSE06, and the mean is of the changes' sizes, in the principal value whose axis lies nearest to that of HSE06's largest. DD-PBE0 has nearly HSE06's share of exact exchange in this host, so their agreement is little test.", "DD-PBE0": {"overlap_of_the_atoms'_spins": 1.0, "shells_with_the_same_sign_of_a": "7 of 7", "same_strongest_shell": true, "mean_change_in_the_largest_principal_value_percent": 1}, "r²SCAN": {"overlap_of_the_atoms'_spins": 0.87, "shells_with_the_same_sign_of_a": "7 of 7", "same_strongest_shell": true, "mean_change_in_the_largest_principal_value_percent": 52}, "PBEsol": {"overlap_of_the_atoms'_spins": 0.67, "shells_with_the_same_sign_of_a": "7 of 7", "same_strongest_shell": false, "mean_change_in_the_largest_principal_value_percent": 98}}, "host_crystal": {"space_group": "P4_2/mnm", "primitive_cell_Å": ["0.0000 0.0000 3.2007", "4.7596 0.0000 0.0000", "0.0000 4.7596 0.0000"], "supercell_matrix": [[-2, 2, -1], [2, -1, -2], [-2, -2, 1]], "nearest_image_Å": 12.4}, "run_times": ["a rough start in PBEsol or PBEsol+U, an HSE06 relaxation, and the couplings in HSE06 and then in the three other methods, in VASP (120 atoms): 5,232 s on 16 vCPUs (Intel Xeon)."]}